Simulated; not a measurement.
{"formula": "Mo6AlGe", "space_group": "Pm-3", "property": "optical response and colour of a metal", "method": {"name": "r²SCAN", "program": "dft", "known_error": "In our tests on 21 metals, its reflectance near 633 nm missed the measured one by 4 percentage points in the median, but by 19 to 28 in copper, TiN and AuAl₂, and in an earlier test by 38 in VN."}, "notes": ["The spectrum is that of independent particles, without local fields or spin–orbit coupling. The free electrons' damping isn't calculated, but taken as 0.1 eV. The transitions between bands are smeared by 0.1 eV, and their lifetimes, which would smooth peaks and dips, are left out.", "A reflectance is a flat surface's at normal incidence, and the colour is that of its mirror reflection in daylight. They and ε are means over polarisations. The film is free-standing and has that mean ε, and the sunlight is AM1.5G. The sphere is far smaller than the wavelength, and a value for a range is a mean over photon energy.", "The lowest plasmon is taken as the first energy at which ε₁ rises through zero with an ε₂ under 2, or under 5 if that zero is sharp. The strongest peak of energy loss can lie far higher. Over 8 eV ε₁ often grazes zero, so the plasmon can be many eV wide, and another zero could have counted. Its energy hasn't been tested against measurement."], "values": {"unscreened_plasma_energy_of_free_electrons_eV": 5.08, "lowest_plasmon_eV": 22.27, "interband_onset_eV": null, "reflectance_percent": {"450 nm": 57, "550 nm": 59, "633 nm": 59, "650 nm": 59}, "permittivity_at_633_nm": {"ε1": 5.0, "ε2": 32}, "interband_ε2": {"0.5 eV": 63, "0.75 eV": 53, "1 eV": 42, "1.25 eV": 34, "1.5 eV": 36, "2 eV": 32, "3 eV": 25, "5 eV": 13}, "colour_CIELAB": {"L*": 81, "a*": -1, "b*": 1, "C*": 2}, "sunlight_absorbed_by_an_opaque_piece_percent": 38, "daylight_through_a_10_nm_film_percent": 13, "absorption_of_a_small_sphere_in_water_um2_per_um3": {"400 to 700 nm": 8.9, "700 to 1350 nm": 3.6}, "mean_interband_ε2_from_800_to_2500_nm": 44}, "structure": {"cell": {"a": 4.941}, "sites": [["Mo", "6f", 0.2501, 0, 0.5], ["Al", "1a", 0, 0, 0], ["Ge", "1b", 0.5, 0.5, 0.5]], "relaxed_in": "r²SCAN", "starting_structure": "a calculated one, made by putting other elements into a structure from the Materials Project or the Crystallography Open Database and relaxing it with the learned potential PET-OMat"}, "ground_state": {"method": "r²SCAN", "program": "dft", "energy_above_hull_meV_per_atom": 0, "magnetic_order": "none"}, "notes_on_the_results": {"notes": ["The mean ε₁ first rises through zero at 1.14 eV, but with an ε₂ of 36 that is too damped to count as a plasmon. The lowest zero that is sharp, or has little loss, is the plasmon at 22.27 eV.", "The mean ε₂ of the transitions between bands is already over 1 at 0.3 eV, the lowest energy that is looked at, so no onset is given. A clear window, in which it stays under 1 just above the plasmon, is looked for only where the plasmon lies under 5 eV.", "The absorption of a small sphere of it in water has no strong, clear peak between 0.5 and 5 eV, but rises to 38 μm² per μm³ by 5 eV. The sphere's plasmon needs ε₁ near −3.5 and a small ε₂."]}, "run_times": {"this_property": ["r²SCAN single point with independent-particle optics (8 atoms, 500 k-points, 68 empty bands, k·p interpolation between the k-points): 4.2 min on 4 vCPUs (AMD EPYC)."]}}